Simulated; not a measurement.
{"formula": "C16H19BrO3", "space_group": "P-1", "property": "electric field gradients and quadrupole couplings", "method": {"name": "r²SCAN+rVV10", "program": "dft", "known_error": "In our tests on 74 crystals, 83 quadrupole couplings of various elements lay typically 10% from the measured ones, and within 25% four times in five, though small ones can be far off."}, "notes": ["The gradients are for atoms at rest. Vzz is the tensor's principal value of largest size. A coupling is the size of eQVzz/h, for the isotope's tabulated quadrupole moment Q (Stone, IAEA, INDC(NDS)-0833, 2021). A site's number counts its element's sites in the structure's order.", "Our tests had no ²H. Where water or a CH₃, NH₃ or NH₄ group turns, a measured coupling is an average, and can be far smaller.", "The remaining notes are on the crystal's structure and ground state.", "In a crystal of molecules, the gap in r²SCAN+rVV10 was typically 35 to 45% narrower than by G₀W₀ in our tests."], "caution": "Some of these results are doubtful; see the notes after them.", "values": {"sites": {"C1": {"Vzz_1e21_V_per_m2": 3.54, "asymmetry": 0.12}, "C2": {"Vzz_1e21_V_per_m2": -0.45, "asymmetry": 0.77}, "C3": {"Vzz_1e21_V_per_m2": 0.23, "asymmetry": 0.88}, "C4": {"Vzz_1e21_V_per_m2": -0.57, "asymmetry": 0.42}, "C5": {"Vzz_1e21_V_per_m2": 2.65, "asymmetry": 0.27}, "C6": {"Vzz_1e21_V_per_m2": 3.58, "asymmetry": 0.15}, "C7": {"Vzz_1e21_V_per_m2": -0.55, "asymmetry": 0.17}, "C8": {"Vzz_1e21_V_per_m2": 5.03, "asymmetry": 0.19}, "C9": {"Vzz_1e21_V_per_m2": -0.36, "asymmetry": 0.9}, "C10": {"Vzz_1e21_V_per_m2": -3.67, "asymmetry": 0.5}, "C11": {"Vzz_1e21_V_per_m2": 3.75, "asymmetry": 0.27}, "C12": {"Vzz_1e21_V_per_m2": -0.53, "asymmetry": 0.46}, "C13": {"Vzz_1e21_V_per_m2": 2.06, "asymmetry": 0.69}, "C14": {"Vzz_1e21_V_per_m2": -3.38, "asymmetry": 0.92}, "C15": {"Vzz_1e21_V_per_m2": 2.37, "asymmetry": 0.27}, "C16": {"Vzz_1e21_V_per_m2": 3.28, "asymmetry": 0.02}, "H1": {"Vzz_1e21_V_per_m2": 2.6, "asymmetry": 0.02, "isotope": "2H", "quadrupole_coupling_size_MHz": 0.18, "highest_NQR_line_MHz": 0.135}, "H2": {"Vzz_1e21_V_per_m2": 2.7, "asymmetry": 0.02, "isotope": "2H", "quadrupole_coupling_size_MHz": 0.187, "highest_NQR_line_MHz": 0.141}, "H3": {"Vzz_1e21_V_per_m2": 2.75, "asymmetry": 0.02, "isotope": "2H", "quadrupole_coupling_size_MHz": 0.19, "highest_NQR_line_MHz": 0.144}, "H4": {"Vzz_1e21_V_per_m2": 2.88, "asymmetry": 0.06, "isotope": "2H", "quadrupole_coupling_size_MHz": 0.199, "highest_NQR_line_MHz": 0.152}, "H5": {"Vzz_1e21_V_per_m2": 2.48, "asymmetry": 0.06, "isotope": "2H", "quadrupole_coupling_size_MHz": 0.171, "highest_NQR_line_MHz": 0.131}, "H6": {"Vzz_1e21_V_per_m2": 2.85, "asymmetry": 0.03, "isotope": "2H", "quadrupole_coupling_size_MHz": 0.197, "highest_NQR_line_MHz": 0.149}, "H7": {"Vzz_1e21_V_per_m2": 2.73, "asymmetry": 0.03, "isotope": "2H", "quadrupole_coupling_size_MHz": 0.188, "highest_NQR_line_MHz": 0.143}, "H8": {"Vzz_1e21_V_per_m2": 2.71, "asymmetry": 0.02, "isotope": "2H", "quadrupole_coupling_size_MHz": 0.187, "highest_NQR_line_MHz": 0.141}, "H9": {"Vzz_1e21_V_per_m2": 2.72, "asymmetry": 0.02, "isotope": "2H", "quadrupole_coupling_size_MHz": 0.188, "highest_NQR_line_MHz": 0.142}, "H10": {"Vzz_1e21_V_per_m2": 2.72, "asymmetry": 0.02, "isotope": "2H", "quadrupole_coupling_size_MHz": 0.188, "highest_NQR_line_MHz": 0.142}, "H11": {"Vzz_1e21_V_per_m2": 2.7, "asymmetry": 0.01, "isotope": "2H", "quadrupole_coupling_size_MHz": 0.187, "highest_NQR_line_MHz": 0.14}, "H12": {"Vzz_1e21_V_per_m2": 2.69, "asymmetry": 0.02, "isotope": "2H", "quadrupole_coupling_size_MHz": 0.186, "highest_NQR_line_MHz": 0.141}, "H13": {"Vzz_1e21_V_per_m2": 2.53, "asymmetry": 0.07, "isotope": "2H", "quadrupole_coupling_size_MHz": 0.175, "highest_NQR_line_MHz": 0.134}, "H14": {"Vzz_1e21_V_per_m2": 2.76, "asymmetry": 0.07, "isotope": "2H", "quadrupole_coupling_size_MHz": 0.191, "highest_NQR_line_MHz": 0.146}, "H15": {"Vzz_1e21_V_per_m2": 2.57, "asymmetry": 0.07, "isotope": "2H", "quadrupole_coupling_size_MHz": 0.177, "highest_NQR_line_MHz": 0.136}, "H16": {"Vzz_1e21_V_per_m2": 2.76, "asymmetry": 0.02, "isotope": "2H", "quadrupole_coupling_size_MHz": 0.191, "highest_NQR_line_MHz": 0.144}, "H17": {"Vzz_1e21_V_per_m2": 2.76, "asymmetry": 0.02, "isotope": "2H", "quadrupole_coupling_size_MHz": 0.191, "highest_NQR_line_MHz": 0.144}, "H18": {"Vzz_1e21_V_per_m2": 2.87, "asymmetry": 0.04, "isotope": "2H", "quadrupole_coupling_size_MHz": 0.199, "highest_NQR_line_MHz": 0.151}, "H19": {"Vzz_1e21_V_per_m2": 2.89, "asymmetry": 0.07, "isotope": "2H", "quadrupole_coupling_size_MHz": 0.2, "highest_NQR_line_MHz": 0.153}, "O1": {"Vzz_1e21_V_per_m2": -18.4, "asymmetry": 0.89, "isotope": "17O", "quadrupole_coupling_size_MHz": 11.4, "highest_NQR_line_MHz": 3.06}, "O2": {"Vzz_1e21_V_per_m2": 15.2, "asymmetry": 0.4, "isotope": "17O", "quadrupole_coupling_size_MHz": 9.43, "highest_NQR_line_MHz": 2.75}, "O3": {"Vzz_1e21_V_per_m2": -14.7, "asymmetry": 0.03, "isotope": "17O", "quadrupole_coupling_size_MHz": 9.09, "highest_NQR_line_MHz": 2.73}, "Br": {"Vzz_1e21_V_per_m2": 73.4, "asymmetry": 0.09, "Vzz_axis": "towards a neighbouring C", "isotope": "79Br", "quadrupole_coupling_size_MHz": 548, "highest_NQR_line_MHz": 274}}}, "structure": {"cell": {"a": 8.588, "b": 9.212, "c": 10.407, "alpha": 108.81, "beta": 97.42, "gamma": 110.84}, "sites": [["C", "2i", 0.0347, 0.0943, 0.221], ["C", "2i", 0.0399, 0.7223, 0.5834], ["C", "2i", 0.0478, 0.158, 0.3789], ["C", "2i", 0.1524, 0.9908, 0.867], ["C", "2i", 0.1513, 0.4231, 0.9984], ["C", "2i", 0.1764, 0.3817, 0.8646], ["C", "2i", 0.2287, 0.807, 0.671], ["C", "2i", 0.2377, 0.2384, 0.4602], ["C", "2i", 0.2414, 0.872, 0.8287], ["C", "2i", 0.2718, 0.5733, 0.1063], ["C", "2i", 0.2874, 0.0488, 0.2562], ["C", "2i", 0.3172, 0.1138, 0.4157], ["C", "2i", 0.32, 0.4888, 0.8396], ["C", "2i", 0.3501, 0.4474, 0.6978], ["C", "2i", 0.4157, 0.6826, 0.084], ["C", "2i", 0.4388, 0.6397, 0.9497], ["H", "2i", 0.0203, 0.9538, 0.5992], ["H", "2i", 0.0303, 0.3904, 0.3974], ["H", "2i", 0.0298, 0.6791, 0.4703], ["H", "2i", 0.04, 0.3386, 0.0168], ["H", "2i", 0.1078, 0.2037, 0.1971], ["H", "2i", 0.0829, 0.2647, 0.7804], ["H", "2i", 0.1565, 0.0319, 0.9788], ["H", "2i", 0.1804, 0.7638, 0.8564], ["H", "2i", 0.2185, 0.1036, 0.8468], ["H", "2i", 0.2561, 0.0074, 0.4453], ["H", "2i", 0.2895, 0.7192, 0.6448], ["H", "2i", 0.301, 0.9139, 0.6449], ["H", "2i", 0.3095, 0.3528, 0.4444], ["H", "2i", 0.3316, 0.9493, 0.2191], ["H", "2i", 0.3591, 0.1534, 0.2277], ["H", "2i", 0.3771, 0.9365, 0.8917], ["H", "2i", 0.456, 0.1745, 0.4681], ["H", "2i", 0.4493, 0.2786, 0.0705], ["H", "2i", 0.5089, 0.7977, 0.1708], ["O", "2i", 0.108, 0.975, 0.1835], ["O", "2i", 0.2459, 0.2868, 0.6096], ["O", "2i", 0.4557, 0.548, 0.6656], ["Br", "2i", 0.2395, 0.6315, 0.2898]], "relaxed_in": "r²SCAN+rVV10", "starting_structure": "a measured one from the Crystallography Open Database"}, "ground_state": {"method": "r²SCAN+rVV10", "program": "dft", "energy_above_hull_meV_per_atom": 158, "magnetic_order": "none"}, "notes_on_the_results": {"notes": ["By Löwdin's projections, Br's p orbital along the axis of Vzz holds 1.20 electrons, and the two across it 1.94 each on average. These counts move charge from anions to cations, so they compare only between sites with like neighbours, and to about 0.03 electron. In our tests such counts followed large changes of a gradient, but not always those of about 10%.", "Where the asymmetry is near 1, Vzz's sign and axis say little.", "The remaining notes are on the crystal's structure and ground state.", "Its volume ends 8% smaller than in the measured structure from which it began. The calculation leaves out thermal and zero-point expansion."]}, "run_times": {"this_property": ["r²SCAN+rVV10 single point with electric field gradients (78 atoms, 60 k-points): 43 s on 16 vCPUs (Intel Xeon).", "r²SCAN+rVV10 single point (78 atoms, 60 k-points): 50 s on 16 vCPUs (AMD EPYC).", "Together these used 25 vCPU-minutes."]}}